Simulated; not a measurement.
{"formula": "CaHPO4", "space_group": "P1", "property": "band gap", "method": {"name": "HSE06, without phonons or spin–orbit coupling, but for the values that name the coupling", "program": "dft"}, "caution": "The crystal's structure or ground state is in some doubt; see the notes after the results.", "values": {"band_gap_eV": 7.38, "gap_type": "direct", "valence_top_at": "Γ", "conduction_bottom_at": "Γ", "least_direct_gap_eV": 7.38, "band_gap_with_spin_orbit_eV": 7.38}, "structure": {"cell": {"a": 6.63, "b": 6.913, "c": 7.003, "alpha": 75.92, "beta": 83.64, "gamma": 88.43}, "sites": [["Ca", "1a", 0, 0, 0], ["Ca", "1a", 0.1229, 0.4108, 0.5453], ["Ca", "1a", 0.395, 0.8995, 0.6055], ["Ca", "1a", 0.7236, 0.5485, 0.939], ["H", "1a", 0.3056, 0.2559, 0.218], ["H", "1a", 0.5622, 0.7005, 0.2961], ["H", "1a", 0.6759, 0.2366, 0.8138], ["H", "1a", 0.8261, 0.1736, 0.3173], ["P", "1a", 0.1833, 0.5012, 0.986], ["P", "1a", 0.5034, 0.9983, 0.0608], ["P", "1a", 0.6124, 0.4059, 0.4768], ["P", "1a", 0.9389, 0.9171, 0.5476], ["O", "1a", 0.0389, 0.6697, 0.0111], ["O", "1a", 0.0494, 0.0586, 0.6408], ["O", "1a", 0.0682, 0.3559, 0.9012], ["O", "1a", 0.0823, 0.7486, 0.5205], ["O", "1a", 0.2293, 0.3877, 0.2053], ["O", "1a", 0.3497, 0.9857, 0.9214], ["O", "1a", 0.3826, 0.5702, 0.8622], ["O", "1a", 0.4075, 0.0442, 0.252], ["O", "1a", 0.444, 0.2551, 0.5583], ["O", "1a", 0.5018, 0.6173, 0.4319], ["O", "1a", 0.6444, 0.816, 0.1], ["O", "1a", 0.6621, 0.177, 0.9615], ["O", "1a", 0.7299, 0.3813, 0.2838], ["O", "1a", 0.7374, 0.8486, 0.6676], ["O", "1a", 0.7601, 0.4045, 0.6313], ["O", "1a", 0.8982, 0.0382, 0.3293]], "relaxed_in": "r²SCAN", "starting_structure": "a calculated one from the Materials Project"}, "ground_state": {"method": "r²SCAN", "program": "dft", "energy_above_hull_meV_per_atom": 0, "band_gap_eV": 6.22, "magnetic_order": "none"}, "notes_on_the_results": {"notes": ["Spin–orbit coupling doesn't change the gap in r²SCAN on this structure, and so is taken not to change HSE06's.", "The remaining notes are on the crystal's structure and ground state.", "Learned potentials relaxed some other structures of this formula and put them higher, and DFT didn't calculate them, so one may still be lower."], "on_the_method": {"known_error": "In our tests on 19 crystals other than halides to which it gave over 6 eV, HSE06 missed the measured gap, mostly an edge of absorption, by 0.65 eV on average, and was usually too narrow."}}, "run_times": {"this_property": ["HSE06 single point with band energies (28 atoms, 3×3×3 k-mesh, bands at 7 k-points): 44 s on 16 vCPUs (AMD EPYC).", "r²SCAN+SOC single point with band energies (28 atoms, 36 k-points, with a search for the band edges over many further k-points): 2.0 min on 16 vCPUs (AMD EPYC).", "Together these used 45 vCPU-minutes.", "Of these, the runs added for a study of the band edges with spin–orbit coupling (methods run: r²SCAN+SOC) used 33 vCPU-minutes.", "A calculation may also rest on runs that weren't added for it."]}}